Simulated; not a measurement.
{"formula": "Y3InTe6", "space_group": "Cmc2_1", "property": "band gap under pressure", "method": {"name": "r²SCAN+rVV10, from cells of slightly less and more volume with the shape and atoms relaxed, at 0 K", "program": "dft", "known_error": "In our tests of r²SCAN on nine mostly stiff crystals without moments, the gap's dE/d ln V was on average 1.0 eV from the measured one and its dE/dP 7 meV per GPa, though a soft crystal's error per GPa can be many times that."}, "notes": ["The slopes leave out spin–orbit coupling, which can change them.", "The remaining notes are on the crystal's structure and ground state.", "Without spin–orbit coupling, a narrow gap in r²SCAN+rVV10 of a compound of Sb, Te, Hg or Tl can be too wide as well as too narrow.", "With spin–orbit coupling a gap in r²SCAN+rVV10 is usually too narrow, so it needn't be nearer the real one than the gap without."], "caution": "The crystal's structure or ground state is in some doubt; see the notes after the results.", "structure": {"cell": {"a": 12.069, "b": 14.922, "c": 7.32}, "sites": [["Y", "4a", 0, 0.0923, 0], ["Y", "8b", 0.1825, 0.4037, 0.108], ["In", "4a", 0, 0.2935, 0.6355], ["Te", "4a", 0, 0.2769, 0.2596], ["Te", "4a", 0, 0.4655, 0.8019], ["Te", "8b", 0.1641, 0.0391, 0.3008], ["Te", "8b", 0.1759, 0.2262, 0.8424]], "relaxed_in": "r²SCAN+rVV10", "starting_structure": "a calculated one from the Alexandria database"}, "values": {"gap_slope_with_pressure_meV_per_GPa": -27.6, "gap_slope_with_log_volume_eV": 1.22, "least_direct_gap_slope_with_log_volume_eV": 2.24, "hydrostatic_bulk_modulus_GPa": 44.3}, "ground_state": {"method": "r²SCAN+rVV10", "program": "dft", "energy_above_hull_meV_per_atom": 50, "band_gap_eV": 0.99, "band_gap_with_spin_orbit_eV": 0.88, "magnetic_order": "none"}, "notes_on_the_results": {"notes": ["With 2% less and more volume (steps of 0.02 in ln V), and the shape and atoms relaxed, the pressure changes by +0.92 and −0.85 GPa, which is a bulk modulus of 44.3 GPa. Each 1% of volume changes a by 0.27%, b by 0.41% and c by 0.31%.", "The r²SCAN+rVV10 gap changes by −24 meV when squeezed and by +25 meV when stretched, so dE/d ln V is 1.22 eV and dE/dP is −27.6 meV per GPa.", "The least direct gap changes by −46 meV when squeezed and by +43 meV when stretched, so its dE/d ln V is 2.24 eV and its dE/dP is −50.5 meV per GPa.", "The remaining notes are on the crystal's structure and ground state.", "The ground state's band edges weren't searched for again with spin–orbit coupling, so its gap with that may be too wide."]}, "run_times": {"this_property": ["r²SCAN+rVV10 relaxation in a fixed cell, 6 runs (20 atoms, 54 k-points): from 31 s (1 step) to 99 s (5 steps) on 16 vCPUs (Intel Xeon), summing to 6.5 min.", "r²SCAN+rVV10 single point with band energies, 3 runs (20 atoms, bands at 23 k-points): from 20 s (16 k-points) to 28 s (3×3×3 k-mesh) on 16 vCPUs (Intel Xeon), summing to 74 s.", "Together these used 2.1 vCPU-hours."]}}